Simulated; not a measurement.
{"material": "amorphous Si₃N₄", "defect": "Ga in place of Si", "method": "These results are calculated by density functional theory, in the hybrid HSE06 unless a key names another functional. The film is modelled by 6 periodic cells, with no surface, which were chosen from 32 for a low energy, a wide gap and few dangling bonds. First learned NEP potentials quenched them from the melt at about 20 K/ps and a chosen density, with springs against gas molecules, and the learned PET-MAD-S 1.6 annealed those. r²SCAN then aged each by keeping whichever of over 100 local disturbances lowered it, and r²SCAN+rVV10 relaxed it to zero stress. Plain r²SCAN then relaxed its atoms once more. Each site is a random Si atom of a cell. The film only relaxes about the defect, and isn't melted or annealed with it, so an impurity that was there during growth may be bonded otherwise. Our plane-wave PAW DFT code relaxed each charge at fixed volume and spin, first in r²SCAN (500 eV) from distorted starts and from the neighbouring charges' structures, and then in HSE06 (450 eV) from the best of those, at Γ. Spin–orbit coupling and zero-point motion are left out. Charged cells have Kumagai and Oba's correction, and vertical levels that of Gake et al., both in our own code, with the film's dielectric constants from perturbation theory in r²SCAN, at Γ in one to three of its cells.", "known_error": "In our tests, mostly on vacancies, H and main-group guests in oxides and nitrides, a site's thermodynamic level in HSE06 moved by 0.05 eV in VASP at the same structures (root mean square), by 0.2 in a cell four times as large, and by 0.2 with 60% more starts, which moved a mean of six sites by 0.1. Most hardly moved, and a few by 1 eV or more. Those starts moved HSE06's vertical levels by 0.4 eV, and formation energies in both HSE06 and r²SCAN by 0.2, apart from two sites in Si₃N₄. Where we compared them, HSE06's gaps of such cells lay from about 1.5 eV under measured ones (SiO₂ and AlN) to about 1 over (Nb₂O₅), so whether a level near an edge is in a real film's gap isn't settled.", "check_against_measurements": "We found no measured level of an identified defect in an amorphous nitride. In HSE06, eleven vertical levels in amorphous oxides were 0.9 eV from measured absorption, photoemission and detrapping energies (root mean square), which misses our bar of 0.6, though an absorption also has the attraction that these leave out. The error in a change was 1.2 eV, against 2.1 for predicting none. HSE06's thermodynamic levels in two silicate glasses failed against redox potentials in melts: under 80% of pairs were in order, and changes were worse than predicting none. A melt compensates each charge and these cells don't, and the errors follow the defect's charge, by about 1 eV for each unit.", "definitions": "A level is the Fermi level at which two relaxed charges are equal in energy, whatever barrier lies between them. A vertical level keeps the atoms of its first charge, and has no attraction between electron and hole. Each method's edges are its own highest filled and lowest empty levels of the same cell with nothing added. They can be tail states, and they and the film's own traps can lie on the miscoordinated atoms that a fast quench leaves. U is the level at which a charge gains an electron less that at which it loses one. It is given only at sites where every carrier is on or beside the defect, and the spin on the Ga changes in both steps with no bond between anions made or broken, so its mean needn't be the difference of the mean levels. A carrier counts as spread if under about half of it lies in a sphere of 15 atoms' volume. So small a cell can't hold a shallow, hydrogen-like state. A state with no unpaired electron is spin-restricted. Each method has its own state of each charge, which is the lowest that it found, except that one with a spread carrier has to be 0.7 eV lower to count, and one with a carrier trapped elsewhere 0.5 eV. Charges that weren't tried can be lower, as the film itself can trap further carriers. A bond is any contact within 0.45 Å of the covalent radii's sum that no third atom bridges at over 80°. Formation energies have the Fermi level at the method's own valence edge, and exchange atoms with α-Ga and Si. They leave out what the glass itself gained, where undoing the defect shows a gain. If the Ga held all the change, its formal valence would be the charge plus 4. An atom's spin or share is that in its Voronoi cell.", "charges_tried": ["0", "−1", "−2", "−3"], "site": "6 of 6", "place_angstrom": [4.79, 2.54, 1.08], "bonds_of_the_Si_that_was_there_in_r2scan": "N at 1.76, N at 1.77, N at 1.77, N at 1.78 Å", "the_host_cells_atoms_by_number_of_bonds_in_r2scan": {"N": {"2": 1, "3": 60, "4": 3}, "Si": {"4": 46, "5": 2}}, "structure_before_relaxing_made_from_the_r2scan_host": {"lattice_angstrom": [[10.866, -0.088, 0.295], [-0.088, 10.494, 0.04], [0.295, 0.04, 10.724]], "positions_angstrom": {"N1": [0.56, 8.47, 8.02], "N2": [6.77, 1.31, 4.65], "N3": [5.46, 4.02, 6.15], "N4": [11.08, 0.32, 6.67], "N5": [6.6, 5.44, 7.87], "N6": [0.58, 2.93, 6.94], "N7": [1.44, 10.17, 0.39], "N8": [7.88, 6.0, 10.3], "N9": [8.5, 2.17, 2.71], "N10": [9.16, 0.1, 4.57], "N11": [7.4, 5.54, 5.11], "N12": [8.8, 4.0, 6.97], "N13": [10.14, 1.67, 0.5], "N14": [2.56, 9.46, 6.2], "N15": [0.53, 8.18, 5.36], "N16": [10.78, 8.97, 2.85], "N17": [2.85, 3.93, 5.92], "N18": [7.27, 5.29, 2.46], "N19": [3.77, 9.6, 8.88], "N20": [6.74, 8.08, 8.52], "N21": [9.9, 2.83, 4.82], "N22": [2.49, 5.02, 10.79], "N23": [3.82, 8.86, 0.98], "N24": [2.73, 0.16, 2.77], "N25": [8.17, 10.1, 2.03], "N26": [4.64, 6.51, 2.17], "N27": [5.17, 9.72, 3.69], "N28": [9.37, 2.07, 8.68], "N29": [5.74, 4.02, 1.01], "N30": [5.74, 1.39, 2.04], "N31": [5.2, 10.49, 7.02], "N32": [3.22, 2.82, 1.86], "N33": [2.08, 2.42, 10.16], "N34": [2.97, 1.57, 7.5], "N35": [4.16, 4.04, 8.75], "N36": [0.48, 3.46, 2.01], "N37": [10.99, 0.88, 2.86], "N38": [0.36, 0.39, 8.91], "N39": [8.87, 3.8, 0.54], "N40": [10.94, 6.4, 10.22], "N41": [3.0, 8.14, 3.52], "N42": [2.31, 6.0, 8.01], "N43": [2.71, 6.46, 5.18], "N44": [4.73, 4.79, 3.91], "N45": [5.19, 7.09, 4.96], "N46": [8.89, 6.88, 6.83], "N47": [2.33, 7.55, 10.11], "N48": [9.02, 7.32, 1.6], "N49": [9.65, 6.61, 4.09], "N50": [7.03, 9.1, 5.88], "N51": [7.68, 1.71, 10.8], "N52": [6.64, 2.66, 8.36], "N53": [9.05, 9.47, 7.54], "N54": [0.88, 6.53, 1.98], "N55": [0.31, 5.39, 5.89], "N56": [9.08, 8.6, 9.98], "N57": [6.46, 8.27, 0.68], "N58": [6.57, 10.36, 9.38], "N59": [4.82, 1.87, 10.21], "N60": [4.96, 6.52, 9.99], "N61": [7.26, 7.85, 3.43], "N62": [4.25, 1.96, 4.33], "N63": [1.7, 2.18, 4.42], "N64": [8.2, 1.24, 6.52], "Si65": [0.89, 9.34, 6.56], "Si66": [2.95, 9.13, 10.43], "Si67": [10.32, 6.74, 5.67], "Si68": [1.88, 3.47, 0.88], "Si69": [6.73, 0.32, 6.06], "Si70": [2.07, 5.41, 6.33], "Si71": [3.76, 9.37, 2.68], "Si72": [5.75, 5.49, 5.22], "Si73": [10.85, 1.45, 8.01], "Si74": [4.27, 3.53, 5.05], "Si75": [6.41, 1.53, 9.67], "Si76": [9.79, 2.87, 1.7], "Si77": [5.62, 3.99, 7.84], "Si78": [1.17, 6.35, 0.41], "Si79": [3.48, 2.45, 9.13], "Si80": [1.11, 10.22, 2.11], "Si81": [9.62, 10.22, 3.07], "Si82": [3.46, 5.54, 9.41], "Si83": [9.39, 6.96, 10.65], "Si84": [1.24, 7.14, 8.8], "Si85": [5.44, 9.52, 8.44], "Si86": [6.53, 6.42, 9.26], "Si87": [8.01, 6.3, 3.68], "Si88": [8.48, 1.75, 4.43], "Si89": [5.54, 5.07, 2.37], "Si90": [2.92, 1.78, 3.28], "Si91": [7.44, 4.7, 0.83], "Si92": [7.69, 8.43, 1.91], "Si93": [6.12, 8.46, 4.52], "Si94": [4.84, 7.47, 0.77], "Si95": [11.19, 2.34, 3.77], "Si96": [7.95, 5.44, 6.74], "Si97": [9.18, 2.37, 10.31], "Si98": [10.43, 7.3, 2.68], "Si99": [10.35, 3.78, 6.24], "Si100": [3.87, 6.66, 3.83], "Si101": [8.17, 2.56, 7.61], "Si102": [7.41, 8.99, 9.97], "Si103": [7.93, 8.29, 7.11], "Si104": [7.45, 1.14, 1.7], "Si105": [10.16, 9.35, 8.9], "Si106": [2.25, 8.09, 5.03], "Si107": [3.48, 10.44, 7.3], "Si108": [5.49, 0.96, 3.66], "Si109": [2.04, 2.47, 6.17], "Si110": [0.99, 1.05, 10.33], "Si111": [9.46, 0.06, 6.2], "Ga112": [4.79, 2.54, 1.08]}}, "gap_in_hse06_ev": 3.91, "gap_in_r2scan_ev": 3.02, "levels": [{"charges": "0/−1", "above_valence_edge_in_hse06_ev": 0.56, "below_conduction_edge_in_hse06_ev": 3.35, "above_valence_edge_in_r2scan_ev": 0.07, "notes_on_hse06": ["Here a carrier lies mainly on the film's atoms beyond the defect's first neighbours at charge 0, in a trap that the film has anyway or that the defect made."]}, {"charges": "−1/−2", "above_valence_edge_in_hse06_ev": 3.26, "below_conduction_edge_in_hse06_ev": 0.66, "above_valence_edge_in_r2scan_ev": 2.54, "notes_on_hse06": ["Here a carrier lies mainly on the film's atoms beyond the defect's first neighbours at charge −2, in a trap that the film has anyway or that the defect made."]}, {"charges": "−2/−3", "above_valence_edge_in_hse06_ev": 3.6, "below_conduction_edge_in_hse06_ev": 0.31, "above_valence_edge_in_r2scan_ev": 3.01, "notes_on_hse06": ["Here a carrier lies mainly on the film's atoms beyond the defect's first neighbours at charge −2 and −3, in a trap that the film has anyway or that the defect made."]}], "states_in_hse06": [{"charge": "0", "unpaired_electrons": 1, "carriers": "some trapped elsewhere in the film", "lowest_of_the_charges_tried_at_fermi_levels": "below 0.56 eV", "formation_energy_in_r2scan_ev": 2.36, "bonds_of_the_added_Ga": "N at 1.92, N at 1.92, N at 1.93, N at 1.95 Å", "atoms_with_most_spin": [{"atom": "N54", "spin": 0.76, "from_the_added_atom_angstrom": 5.7, "bonds": "Si at 1.68, Si at 1.70 Å"}], "unpaired_electrons_tried_in_either_method": [1], "starts": {"HSE06": 3, "r²SCAN": 8}, "largest_force_ev_per_angstrom": 0.013, "relaxed_positions_of_atoms_that_moved_over_0.15_angstrom": {"N32": [3.04, 2.84, 1.92], "N59": [4.74, 1.73, 10.03]}}, {"charge": "−1", "unpaired_electrons": 0, "lowest_of_the_charges_tried_at_fermi_levels": "above 0.56 eV and below 3.26 eV", "formation_energy_in_r2scan_ev": 2.43, "correction_included_in_hse06_ev": 0.17, "bonds_of_the_added_Ga": "N at 1.92, N at 1.92, N at 1.93, N at 1.95 Å", "unpaired_electrons_tried_in_either_method": [0], "starts": {"HSE06": 1, "r²SCAN": 7}, "largest_force_ev_per_angstrom": 0.042, "relaxed_positions_of_atoms_that_moved_over_0.15_angstrom": {"N32": [3.04, 2.85, 1.92], "N59": [4.74, 1.74, 10.03]}}, {"charge": "−2", "unpaired_electrons": 1, "carriers": "some trapped elsewhere in the film", "lowest_of_the_charges_tried_at_fermi_levels": "above 3.26 eV and below 3.60 eV", "formation_energy_in_r2scan_ev": 4.97, "correction_included_in_hse06_ev": 0.67, "bonds_of_the_added_Ga": "N at 1.91, N at 1.93, N at 1.94, N at 1.94 Å", "atoms_with_most_spin": [{"atom": "Si85", "spin": 0.57, "from_the_added_atom_angstrom": 5.0, "bonds": "N at 1.75, N at 1.77, N at 1.79 Å"}, {"atom": "N20", "spin": 0.13, "from_the_added_atom_angstrom": 6.5, "bonds": "Si at 1.71, Si at 1.73, Si at 1.74 Å"}, {"atom": "N19", "spin": 0.11, "from_the_added_atom_angstrom": 4.6, "bonds": "Si at 1.77, Si at 1.77, Si at 1.77 Å"}], "unpaired_electrons_tried_in_either_method": [1], "starts": {"HSE06": 2, "r²SCAN": 13}, "largest_force_ev_per_angstrom": 0.022, "relaxed_positions_of_atoms_that_moved_over_0.15_angstrom": {"N19": [3.58, 9.78, 8.88], "N20": [7.07, 7.86, 8.59], "N31": [5.1, 10.6, 7.0], "N32": [3.04, 2.85, 1.91], "N51": [7.63, 1.57, 10.75], "N58": [6.5, 10.24, 9.27], "N59": [4.74, 1.74, 10.03], "Si75": [6.34, 1.41, 9.6], "Si85": [5.24, 9.43, 8.36]}}, {"charge": "−3", "unpaired_electrons": 0, "carriers": "some trapped elsewhere in the film", "lowest_of_the_charges_tried_at_fermi_levels": "above 3.60 eV", "formation_energy_in_r2scan_ev": 7.98, "correction_included_in_hse06_ev": 1.59, "bonds_of_the_added_Ga": "N at 1.91, N at 1.92, N at 1.93, N at 1.95 Å", "trapped_pairs": [{"what": "a pair of electrons", "mainly_on": [{"atom": "Si85", "share": 0.49, "from_the_added_atom_angstrom": 5.2, "bonds": "N at 1.88, N at 1.89, N at 1.94 Å"}, {"atom": "N19", "share": 0.12, "from_the_added_atom_angstrom": 4.5, "bonds": "Si at 1.73, Si at 1.74, Si at 1.89 Å"}]}], "other_minima": [{"uncorrected_energy_over_this_in_hse06_ev": 0.85, "unpaired_electrons": 2}], "unpaired_electrons_tried_in_either_method": [0, 2], "starts": {"HSE06": 2, "r²SCAN": 21}, "largest_force_ev_per_angstrom": 0.038, "relaxed_positions_of_atoms_that_moved_over_0.15_angstrom": {"N19": [3.49, 9.89, 8.9], "N20": [7.23, 7.77, 8.62], "N31": [5.06, 10.65, 6.98], "N32": [3.04, 2.85, 1.9], "N34": [2.85, 1.67, 7.44], "N39": [8.8, 3.66, 0.54], "N51": [7.62, 1.5, 10.73], "N56": [9.15, 8.7, 10.1], "N58": [6.45, 10.17, 9.19], "N59": [4.74, 1.74, 10.03], "Si75": [6.32, 1.33, 9.56], "Si85": [5.13, 9.21, 8.26], "Si86": [6.66, 6.34, 9.3], "Si97": [9.1, 2.23, 10.31], "Si107": [3.39, 10.57, 7.31]}}]}